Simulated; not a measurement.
{"series": "on Si(100)-(2×1), with one H on each dimer atom: a precursor of Si binds at Si–H and loses Cl as HCl", "what_changes": "the rest of the precursor", "about": "These values are gathered from the members' own records, and the series may have further members that aren't given here. A pair of members is compared in the methods that have both. The methods disagree on it if two put it in opposite orders, each by more than any stated margin, and it's otherwise too close to tell if one is within that margin. Signs are counted likewise. A percentage is null where the mean size is within the margin. Agreement between methods doesn't show that they're right.", "quantities": [{"quantity": "the barrier from the lowest earlier minimum on the surface to the saddle, in eV", "methods_and_checks": ["Plane-wave PAW DFT on slabs in the DFT code, with no zero-point terms. A learned potential proposed the structures, r²SCAN+rVV10 converged them, and any other method is a single point on those. This sort of step hasn't been checked against measurements. Where 17 of our saddles' energies from the gas were set against experiments, mostly for small molecules on silicon and metals, r²SCAN+rVV10 was off by 0.38 eV on average (70% of their mean size), and too low in 16. On the same structures the error was 0.30 eV (55%) in rev-vdW-DF2, 0.28 eV (51%) in RPBE. RPBE has no dispersion term, so can put a state that dispersion binds, as it does a large adsorbed molecule, far too high. The methods' agreement is therefore also counted without it. A value “on a cluster” is a hybrid's on the slab, corrected to the named method on a cluster that is cut from it, and so isn't independent of that hybrid's."], "members": [{"member": "Si(nPr)Cl₃", "note": "Its own record lists a doubt.", "r²SCAN+rVV10": 1.85, "CCSD(T) on a cluster": 2.03, "HSE06-D3(BJ)": 1.82, "rev-vdW-DF2": 1.7, "RPBE": 2.48, "ωB97M-V": 2.0}, {"member": "SiCl₄", "r²SCAN+rVV10": 2.02, "CCSD(T) on a cluster": 2.24, "HSE06-D3(BJ)": 1.98, "rev-vdW-DF2": 1.84, "RPBE": 2.44, "ωB97M-V": 2.19}, {"member": "SiHCl₃", "r²SCAN+rVV10": 1.91, "CCSD(T) on a cluster": 2.14, "HSE06-D3(BJ)": 1.87, "rev-vdW-DF2": 1.78, "RPBE": 2.38, "ωB97M-V": 2.1}, {"member": "SiMe₃Cl", "r²SCAN+rVV10": 1.85, "CCSD(T) on a cluster": 2.08, "HSE06-D3(BJ)": 1.83, "rev-vdW-DF2": 1.72, "RPBE": 2.31, "ωB97M-V": 2.07}, {"member": "Si₂Cl₆", "r²SCAN+rVV10": 1.88, "CCSD(T) on a cluster": 2.13, "HSE06-D3(BJ)": 1.87, "rev-vdW-DF2": 1.73, "RPBE": 2.15, "ωB97M-V": 2.1}], "agreement": {"margin": 0.03, "all methods but CCSD(T) on a cluster and RPBE": {"on_each_member's_sign": {"agree": 5, "disagree": 0}, "on_each_pair's_order": {"agree": 5, "disagree": 0, "too_close_to_tell": 5}}, "all methods": {"on_each_member's_sign": {"agree": 5, "disagree": 0}, "on_each_pair's_order": {"agree": 3, "disagree": 5, "too_close_to_tell": 2}}, "HSE06-D3(BJ) against r²SCAN+rVV10": {"on_each_member's_sign": {"agree": 5, "disagree": 0}, "on_each_pair's_order": {"agree": 6, "disagree": 0, "too_close_to_tell": 4}, "mean_difference": -0.028, "mean_absolute_difference_as_percent_of_the_mean_size": 1.5, "mean_absolute_difference_in_changes_between_members_as_percent_of_their_mean_size": 20.0}, "rev-vdW-DF2 against r²SCAN+rVV10": {"on_each_member's_sign": {"agree": 5, "disagree": 0}, "on_each_pair's_order": {"agree": 6, "disagree": 0, "too_close_to_tell": 4}, "mean_difference": -0.148, "mean_absolute_difference_as_percent_of_the_mean_size": 7.8, "mean_absolute_difference_in_changes_between_members_as_percent_of_their_mean_size": 30.0}, "ωB97M-V against r²SCAN+rVV10": {"on_each_member's_sign": {"agree": 5, "disagree": 0}, "on_each_pair's_order": {"agree": 5, "disagree": 0, "too_close_to_tell": 5}, "mean_difference": 0.19, "mean_absolute_difference_as_percent_of_the_mean_size": 10.0, "mean_absolute_difference_in_changes_between_members_as_percent_of_their_mean_size": 47.5}, "CCSD(T) on a cluster against r²SCAN+rVV10": {"on_each_member's_sign": {"agree": 5, "disagree": 0}, "on_each_pair's_order": {"agree": 6, "disagree": 0, "too_close_to_tell": 4}, "mean_difference": 0.222, "mean_absolute_difference_as_percent_of_the_mean_size": 11.7, "mean_absolute_difference_in_changes_between_members_as_percent_of_their_mean_size": 37.5}, "RPBE against r²SCAN+rVV10": {"on_each_member's_sign": {"agree": 5, "disagree": 0}, "on_each_pair's_order": {"agree": 4, "disagree": 2, "too_close_to_tell": 4}, "mean_difference": 0.45, "mean_absolute_difference_as_percent_of_the_mean_size": 23.7, "mean_absolute_difference_in_changes_between_members_as_percent_of_their_mean_size": 192.5}}}, {"quantity": "the largest rise on the whole way from the reactants to the products, any desorption included, in eV", "methods_and_checks": ["Plane-wave PAW DFT on slabs in the DFT code, with no zero-point terms. A learned potential proposed the structures, r²SCAN+rVV10 converged them, and any other method is a single point on those. This sort of step hasn't been checked against measurements. Where 17 of our saddles' energies from the gas were set against experiments, mostly for small molecules on silicon and metals, r²SCAN+rVV10 was off by 0.38 eV on average (70% of their mean size), and too low in 16. On the same structures the error was 0.30 eV (55%) in rev-vdW-DF2, 0.28 eV (51%) in RPBE. RPBE has no dispersion term, so can put a state that dispersion binds, as it does a large adsorbed molecule, far too high. The methods' agreement is therefore also counted without it. A value “on a cluster” is a hybrid's on the slab, corrected to the named method on a cluster that is cut from it, and so isn't independent of that hybrid's."], "members": [{"member": "Si(nPr)Cl₃", "note": "Its own record lists a doubt.", "r²SCAN+rVV10": 1.85, "CCSD(T) on a cluster": 2.03, "HSE06-D3(BJ)": 1.82, "rev-vdW-DF2": 1.7, "RPBE": 2.72, "ωB97M-V": 2.0}, {"member": "SiCl₄", "r²SCAN+rVV10": 2.02, "CCSD(T) on a cluster": 2.24, "HSE06-D3(BJ)": 1.98, "rev-vdW-DF2": 1.84, "RPBE": 2.71, "ωB97M-V": 2.19}, {"member": "SiHCl₃", "r²SCAN+rVV10": 1.91, "CCSD(T) on a cluster": 2.14, "HSE06-D3(BJ)": 1.87, "rev-vdW-DF2": 1.78, "RPBE": 2.62, "ωB97M-V": 2.1}, {"member": "SiMe₃Cl", "r²SCAN+rVV10": 1.85, "CCSD(T) on a cluster": 2.08, "HSE06-D3(BJ)": 1.83, "rev-vdW-DF2": 1.72, "RPBE": 2.6, "ωB97M-V": 2.07}, {"member": "Si₂Cl₆", "r²SCAN+rVV10": 1.88, "CCSD(T) on a cluster": 2.13, "HSE06-D3(BJ)": 1.87, "rev-vdW-DF2": 1.73, "RPBE": 2.71, "ωB97M-V": 2.1}], "agreement": {"margin": 0.03, "all methods but CCSD(T) on a cluster and RPBE": {"on_each_member's_sign": {"agree": 5, "disagree": 0}, "on_each_pair's_order": {"agree": 5, "disagree": 0, "too_close_to_tell": 5}}, "all methods": {"on_each_member's_sign": {"agree": 5, "disagree": 0}, "on_each_pair's_order": {"agree": 2, "disagree": 3, "too_close_to_tell": 5}}, "HSE06-D3(BJ) against r²SCAN+rVV10": {"on_each_member's_sign": {"agree": 5, "disagree": 0}, "on_each_pair's_order": {"agree": 6, "disagree": 0, "too_close_to_tell": 4}, "mean_difference": -0.028, "mean_absolute_difference_as_percent_of_the_mean_size": 1.5, "mean_absolute_difference_in_changes_between_members_as_percent_of_their_mean_size": 20.0}, "rev-vdW-DF2 against r²SCAN+rVV10": {"on_each_member's_sign": {"agree": 5, "disagree": 0}, "on_each_pair's_order": {"agree": 6, "disagree": 0, "too_close_to_tell": 4}, "mean_difference": -0.148, "mean_absolute_difference_as_percent_of_the_mean_size": 7.8, "mean_absolute_difference_in_changes_between_members_as_percent_of_their_mean_size": 30.0}, "ωB97M-V against r²SCAN+rVV10": {"on_each_member's_sign": {"agree": 5, "disagree": 0}, "on_each_pair's_order": {"agree": 5, "disagree": 0, "too_close_to_tell": 5}, "mean_difference": 0.19, "mean_absolute_difference_as_percent_of_the_mean_size": 10.0, "mean_absolute_difference_in_changes_between_members_as_percent_of_their_mean_size": 47.5}, "CCSD(T) on a cluster against r²SCAN+rVV10": {"on_each_member's_sign": {"agree": 5, "disagree": 0}, "on_each_pair's_order": {"agree": 6, "disagree": 0, "too_close_to_tell": 4}, "mean_difference": 0.222, "mean_absolute_difference_as_percent_of_the_mean_size": 11.7, "mean_absolute_difference_in_changes_between_members_as_percent_of_their_mean_size": 37.5}, "RPBE against r²SCAN+rVV10": {"on_each_member's_sign": {"agree": 5, "disagree": 0}, "on_each_pair's_order": {"agree": 2, "disagree": 1, "too_close_to_tell": 7}, "mean_difference": 0.77, "mean_absolute_difference_as_percent_of_the_mean_size": 40.5, "mean_absolute_difference_in_changes_between_members_as_percent_of_their_mean_size": 120.0}}}, {"quantity": "the saddle's energy from the gas, in eV", "methods_and_checks": ["Plane-wave PAW DFT on slabs in the DFT code, with no zero-point terms. A learned potential proposed the structures, r²SCAN+rVV10 converged them, and any other method is a single point on those. This sort of step hasn't been checked against measurements. Where 17 of our saddles' energies from the gas were set against experiments, mostly for small molecules on silicon and metals, r²SCAN+rVV10 was off by 0.38 eV on average (70% of their mean size), and too low in 16. On the same structures the error was 0.30 eV (55%) in rev-vdW-DF2, 0.28 eV (51%) in RPBE. RPBE has no dispersion term, so can put a state that dispersion binds, as it does a large adsorbed molecule, far too high. The methods' agreement is therefore also counted without it. A value “on a cluster” is a hybrid's on the slab, corrected to the named method on a cluster that is cut from it, and so isn't independent of that hybrid's."], "members": [{"member": "Si(nPr)Cl₃", "note": "Its own record lists a doubt.", "r²SCAN+rVV10": 1.48, "CCSD(T) on a cluster": 1.57, "HSE06-D3(BJ)": 1.28, "rev-vdW-DF2": 1.31, "RPBE": 2.72, "ωB97M-V": 1.52}, {"member": "SiCl₄", "r²SCAN+rVV10": 1.72, "CCSD(T) on a cluster": 1.86, "HSE06-D3(BJ)": 1.53, "rev-vdW-DF2": 1.54, "RPBE": 2.71, "ωB97M-V": 1.8}, {"member": "SiHCl₃", "r²SCAN+rVV10": 1.64, "CCSD(T) on a cluster": 1.79, "HSE06-D3(BJ)": 1.45, "rev-vdW-DF2": 1.49, "RPBE": 2.62, "ωB97M-V": 1.74}, {"member": "SiMe₃Cl", "r²SCAN+rVV10": 1.56, "CCSD(T) on a cluster": 1.7, "HSE06-D3(BJ)": 1.4, "rev-vdW-DF2": 1.42, "RPBE": 2.6, "ωB97M-V": 1.67}, {"member": "Si₂Cl₆", "r²SCAN+rVV10": 1.42, "CCSD(T) on a cluster": 1.51, "HSE06-D3(BJ)": 1.18, "rev-vdW-DF2": 1.27, "RPBE": 2.71, "ωB97M-V": 1.46}], "agreement": {"margin": 0.03, "all methods but CCSD(T) on a cluster and RPBE": {"on_each_member's_sign": {"agree": 5, "disagree": 0}, "on_each_pair's_order": {"agree": 10, "disagree": 0}}, "all methods": {"on_each_member's_sign": {"agree": 5, "disagree": 0}, "on_each_pair's_order": {"agree": 2, "disagree": 4, "too_close_to_tell": 4}}, "HSE06-D3(BJ) against r²SCAN+rVV10": {"on_each_member's_sign": {"agree": 5, "disagree": 0}, "on_each_pair's_order": {"agree": 10, "disagree": 0}, "mean_difference": -0.196, "mean_absolute_difference_as_percent_of_the_mean_size": 12.5, "mean_absolute_difference_in_changes_between_members_as_percent_of_their_mean_size": 22.4}, "rev-vdW-DF2 against r²SCAN+rVV10": {"on_each_member's_sign": {"agree": 5, "disagree": 0}, "on_each_pair's_order": {"agree": 10, "disagree": 0}, "mean_difference": -0.158, "mean_absolute_difference_as_percent_of_the_mean_size": 10.1, "mean_absolute_difference_in_changes_between_members_as_percent_of_their_mean_size": 13.2}, "ωB97M-V against r²SCAN+rVV10": {"on_each_member's_sign": {"agree": 5, "disagree": 0}, "on_each_pair's_order": {"agree": 10, "disagree": 0}, "mean_difference": 0.074, "mean_absolute_difference_as_percent_of_the_mean_size": 4.7, "mean_absolute_difference_in_changes_between_members_as_percent_of_their_mean_size": 26.3}, "CCSD(T) on a cluster against r²SCAN+rVV10": {"on_each_member's_sign": {"agree": 5, "disagree": 0}, "on_each_pair's_order": {"agree": 10, "disagree": 0}, "mean_difference": 0.122, "mean_absolute_difference_as_percent_of_the_mean_size": 7.8, "mean_absolute_difference_in_changes_between_members_as_percent_of_their_mean_size": 22.4}, "RPBE against r²SCAN+rVV10": {"on_each_member's_sign": {"agree": 5, "disagree": 0}, "on_each_pair's_order": {"agree": 2, "disagree": 4, "too_close_to_tell": 4}, "mean_difference": 1.11, "mean_absolute_difference_as_percent_of_the_mean_size": 70.8, "mean_absolute_difference_in_changes_between_members_as_percent_of_their_mean_size": 114.5}}}, {"quantity": "the adsorption energy, in eV", "methods_and_checks": ["Plane-wave PAW DFT on slabs in the DFT code, with no zero-point terms. A learned potential proposed the structures, r²SCAN+rVV10 converged them, and any other method is a single point on those. This sort of step hasn't been checked against measurements. Where 17 of our saddles' energies from the gas were set against experiments, mostly for small molecules on silicon and metals, r²SCAN+rVV10 was off by 0.38 eV on average (70% of their mean size), and too low in 16. On the same structures the error was 0.30 eV (55%) in rev-vdW-DF2, 0.28 eV (51%) in RPBE. RPBE has no dispersion term, so can put a state that dispersion binds, as it does a large adsorbed molecule, far too high. The methods' agreement is therefore also counted without it. A value “on a cluster” is a hybrid's on the slab, corrected to the named method on a cluster that is cut from it, and so isn't independent of that hybrid's."], "members": [{"member": "Si(nPr)Cl₃", "note": "Its own record lists a doubt.", "r²SCAN+rVV10": -0.36, "CCSD(T) on a cluster": -0.46, "HSE06-D3(BJ)": -0.53, "rev-vdW-DF2": -0.39, "RPBE": 0.24, "ωB97M-V": -0.47}, {"member": "SiCl₄", "r²SCAN+rVV10": -0.29, "CCSD(T) on a cluster": -0.38, "HSE06-D3(BJ)": -0.45, "rev-vdW-DF2": -0.3, "RPBE": 0.28, "ωB97M-V": -0.39}, {"member": "SiHCl₃", "r²SCAN+rVV10": -0.28, "CCSD(T) on a cluster": -0.35, "HSE06-D3(BJ)": -0.42, "rev-vdW-DF2": -0.29, "RPBE": 0.24, "ωB97M-V": -0.36}, {"member": "SiMe₃Cl", "r²SCAN+rVV10": -0.29, "CCSD(T) on a cluster": -0.38, "HSE06-D3(BJ)": -0.43, "rev-vdW-DF2": -0.31, "RPBE": 0.29, "ωB97M-V": -0.39}, {"member": "Si₂Cl₆", "r²SCAN+rVV10": -0.46, "CCSD(T) on a cluster": -0.63, "HSE06-D3(BJ)": -0.69, "rev-vdW-DF2": -0.46, "RPBE": 0.56, "ωB97M-V": -0.64}], "agreement": {"margin": 0.03, "all methods but CCSD(T) on a cluster and RPBE": {"on_each_member's_sign": {"agree": 5, "disagree": 0}, "on_each_pair's_order": {"agree": 7, "disagree": 0, "too_close_to_tell": 3}}, "all methods": {"on_each_member's_sign": {"agree": 0, "disagree": 5}, "on_each_pair's_order": {"agree": 2, "disagree": 4, "too_close_to_tell": 4}}, "HSE06-D3(BJ) against r²SCAN+rVV10": {"on_each_member's_sign": {"agree": 5, "disagree": 0}, "on_each_pair's_order": {"agree": 7, "disagree": 0, "too_close_to_tell": 3}, "mean_difference": -0.168, "mean_absolute_difference_as_percent_of_the_mean_size": 50.0, "mean_absolute_difference_in_changes_between_members_as_percent_of_their_mean_size": 48.8}, "rev-vdW-DF2 against r²SCAN+rVV10": {"on_each_member's_sign": {"agree": 5, "disagree": 0}, "on_each_pair's_order": {"agree": 7, "disagree": 0, "too_close_to_tell": 3}, "mean_difference": -0.014, "mean_absolute_difference_as_percent_of_the_mean_size": 4.2, "mean_absolute_difference_in_changes_between_members_as_percent_of_their_mean_size": 16.3}, "ωB97M-V against r²SCAN+rVV10": {"on_each_member's_sign": {"agree": 5, "disagree": 0}, "on_each_pair's_order": {"agree": 7, "disagree": 0, "too_close_to_tell": 3}, "mean_difference": -0.114, "mean_absolute_difference_as_percent_of_the_mean_size": 33.9, "mean_absolute_difference_in_changes_between_members_as_percent_of_their_mean_size": 48.8}, "CCSD(T) on a cluster against r²SCAN+rVV10": {"on_each_member's_sign": {"agree": 5, "disagree": 0}, "on_each_pair's_order": {"agree": 7, "disagree": 0, "too_close_to_tell": 3}, "mean_difference": -0.104, "mean_absolute_difference_as_percent_of_the_mean_size": 31.0, "mean_absolute_difference_in_changes_between_members_as_percent_of_their_mean_size": 48.8}, "RPBE against r²SCAN+rVV10": {"on_each_member's_sign": {"agree": 0, "disagree": 5}, "on_each_pair's_order": {"agree": 2, "disagree": 4, "too_close_to_tell": 4}, "mean_difference": 0.658, "mean_absolute_difference_as_percent_of_the_mean_size": 195.8, "mean_absolute_difference_in_changes_between_members_as_percent_of_their_mean_size": 239.5}}}, {"quantity": "the reaction energy, in eV", "methods_and_checks": ["Plane-wave PAW DFT on slabs in the DFT code, with no zero-point terms. A learned potential proposed the structures, r²SCAN+rVV10 converged them, and any other method is a single point on those. This sort of step hasn't been checked against measurements. Where 17 of our saddles' energies from the gas were set against experiments, mostly for small molecules on silicon and metals, r²SCAN+rVV10 was off by 0.38 eV on average (70% of their mean size), and too low in 16. On the same structures the error was 0.30 eV (55%) in rev-vdW-DF2, 0.28 eV (51%) in RPBE. RPBE has no dispersion term, so can put a state that dispersion binds, as it does a large adsorbed molecule, far too high. The methods' agreement is therefore also counted without it. A value “on a cluster” is a hybrid's on the slab, corrected to the named method on a cluster that is cut from it, and so isn't independent of that hybrid's."], "members": [{"member": "Si(nPr)Cl₃", "note": "Its own record lists a doubt.", "r²SCAN+rVV10": 0.51, "CCSD(T) on a cluster": 0.36, "HSE06-D3(BJ)": 0.21, "rev-vdW-DF2": 0.4, "RPBE": 1.11, "ωB97M-V": 0.41}, {"member": "SiCl₄", "r²SCAN+rVV10": 0.47, "CCSD(T) on a cluster": 0.37, "HSE06-D3(BJ)": 0.18, "rev-vdW-DF2": 0.35, "RPBE": 0.82, "ωB97M-V": 0.41}, {"member": "SiHCl₃", "r²SCAN+rVV10": 0.6, "CCSD(T) on a cluster": 0.5, "HSE06-D3(BJ)": 0.33, "rev-vdW-DF2": 0.5, "RPBE": 0.93, "ωB97M-V": 0.55}, {"member": "SiMe₃Cl", "r²SCAN+rVV10": 0.84, "CCSD(T) on a cluster": 0.73, "HSE06-D3(BJ)": 0.59, "rev-vdW-DF2": 0.73, "RPBE": 1.19, "ωB97M-V": 0.81}, {"member": "Si₂Cl₆", "r²SCAN+rVV10": 0.3, "HSE06-D3(BJ)": -0.07, "rev-vdW-DF2": 0.19, "RPBE": 0.99, "ωB97M-V": 0.18}], "agreement": {"margin": 0.03, "all methods but CCSD(T) on a cluster and RPBE": {"on_each_member's_sign": {"agree": 4, "disagree": 1}, "on_each_pair's_order": {"agree": 9, "disagree": 0, "too_close_to_tell": 1}}, "all methods": {"on_each_member's_sign": {"agree": 4, "disagree": 1}, "on_each_pair's_order": {"agree": 6, "disagree": 3, "too_close_to_tell": 1}}, "HSE06-D3(BJ) against r²SCAN+rVV10": {"on_each_member's_sign": {"agree": 4, "disagree": 1}, "on_each_pair's_order": {"agree": 9, "disagree": 0, "too_close_to_tell": 1}, "mean_difference": -0.296, "mean_absolute_difference_as_percent_of_the_mean_size": 54.4, "mean_absolute_difference_in_changes_between_members_as_percent_of_their_mean_size": 22.3}, "rev-vdW-DF2 against r²SCAN+rVV10": {"on_each_member's_sign": {"agree": 5, "disagree": 0}, "on_each_pair's_order": {"agree": 10, "disagree": 0}, "mean_difference": -0.11, "mean_absolute_difference_as_percent_of_the_mean_size": 20.2, "mean_absolute_difference_in_changes_between_members_as_percent_of_their_mean_size": 3.3}, "ωB97M-V against r²SCAN+rVV10": {"on_each_member's_sign": {"agree": 5, "disagree": 0}, "on_each_pair's_order": {"agree": 9, "disagree": 0, "too_close_to_tell": 1}, "mean_difference": -0.072, "mean_absolute_difference_as_percent_of_the_mean_size": 13.2, "mean_absolute_difference_in_changes_between_members_as_percent_of_their_mean_size": 19.0}, "RPBE against r²SCAN+rVV10": {"on_each_member's_sign": {"agree": 5, "disagree": 0}, "on_each_pair's_order": {"agree": 7, "disagree": 3}, "mean_difference": 0.464, "mean_absolute_difference_as_percent_of_the_mean_size": 85.3, "mean_absolute_difference_in_changes_between_members_as_percent_of_their_mean_size": 80.2}, "CCSD(T) on a cluster against r²SCAN+rVV10": {"on_each_member's_sign": {"agree": 4, "disagree": 0}, "on_each_pair's_order": {"agree": 5, "disagree": 0, "too_close_to_tell": 1}, "mean_difference": -0.115, "mean_absolute_difference_as_percent_of_the_mean_size": 19.0, "mean_absolute_difference_in_changes_between_members_as_percent_of_their_mean_size": 13.3}}}]}